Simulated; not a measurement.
{"formula": "Ca5(PO4)3Br", "space_group": "P6_3/m", "property": "relaxed structure and formation energy", "method": {"name": "r²SCAN", "program": "dft", "known_error": "On oxides and halides in our tests, it missed measured formation enthalpies by 0.07 eV per atom and volumes by 1% on average. Its competing phases and elements may have used any of our builds. Put on one zero, their energies agreed within 0.13 meV per atom in nine of ten, but about one magnetic run in fifty ended in another state."}, "notes": ["A learned potential took the relaxation's first steps, and DFT finished it. No distortion of lower symmetry was looked for, except any that an order of spins or orbitals brings, so the crystal may be unstable against one.", "The hull is built from a list of measured and predicted phases of these elements, in the same method. Most of those were relaxed by a learned potential and then loosely by DFT, which in a few left the potential's cell as it was.", "A label such as Ca1 counts that element's sites, in the structure's order.", "Our list of phases has no other structure of this formula, so none was compared.", "The gap in r²SCAN is typically 20 to 30% too narrow, by our tests."], "structure": {"cell": {"a": 9.811, "c": 6.688}, "sites": [["Ca", "4f", "1/3", "2/3", 0.0055], ["Ca", "6h", 0.2706, 0.0207, 0.25], ["P", "6h", 0.4147, 0.3806, 0.25], ["O", "6h", 0.1422, 0.6404, 0.25], ["O", "6h", 0.5368, 0.1343, 0.25], ["O", "12i", 0.0852, 0.3583, 0.5642], ["Br", "2b", 0, 0, 0]], "relaxed_in": "r²SCAN", "before_relaxation": {"source": "a calculated one from the Materials Cloud three-dimensional crystals database, as copied in the data set Massive Atomic Diversity", "space_group": "P6_3/m", "cell": {"a": 9.797, "c": 6.648}, "sites": [["Ca", "4f", "1/3", "2/3", 0.0054], ["Ca", "6h", 0.2711, 0.0233, 0.25], ["P", "6h", 0.4145, 0.381, 0.25], ["O", "6h", 0.144, 0.6401, 0.25], ["O", "6h", 0.5365, 0.1356, 0.25], ["O", "12i", 0.0852, 0.3573, 0.562], ["Br", "2b", 0, 0, 0]]}}, "values": {"formation_energy_eV_per_atom": -3.103, "energy_above_hull_meV_per_atom": 0, "cohesive_energy_eV_per_atom": 5.77, "band_gap_eV": 5.57, "gap_is_direct": true, "least_direct_gap_eV": 5.57, "density_g_per_cm3": 3.37, "volume_Å3_per_atom": 13.27, "magnetic_order": "none", "dimensions_of_bonding": 3, "is_polar": false, "nearest_neighbours_Å": {"P–O": 1.53, "Ca–O": 2.27, "Ca–Br": 3.06}, "neighbours": {"Ca1": "9 O (3 at 2.40, 3 at 2.42 and 3 at 2.82 Å)", "Ca2": "5 O (1 at 2.27, 2 at 2.35 and 2 at 2.51 Å) and 2 Br at 3.06 Å [2 more O at 3.29 to 3.33 Å]", "P": "4 O (1 at 1.53, 2 at 1.54 and 1 at 1.56 Å)", "O1": "1 P at 1.53 Å and 2 Ca at 2.40 Å", "O2": "1 P at 1.56 Å and 3 Ca (1 at 2.27 and 2 at 2.42 Å)", "O3": "1 P at 1.54 Å and 3 Ca (1 at 2.35, 1 at 2.51 and 1 at 2.82 Å)", "Br": "6 Ca at 3.06 Å"}, "shortest_distances_of_other_pairs_Å": {"Ca–P": 3.08, "Ca–Ca": 3.27}, "lowest_mixture_of_other_formulas": [{"formula": "Ca3(PO4)2", "space_group": "R3", "share_of_atoms": 0.619, "formation_energy_eV_per_atom": -3.138, "structure_is_from": "the Materials Project"}, {"formula": "Ca2(PO4)Br", "space_group": "Pbcm", "share_of_atoms": 0.381, "formation_energy_eV_per_atom": -3.01, "structure_is_by_analogy": true}], "energy_above_that_mixture_meV_per_atom": -13}, "measured": ["Measured: density 3.376 g/cm³ (apatite, X-ray density, from lattice parameters)."], "notes_on_the_results": {"notes": ["Through its 9 O, Ca1 shares faces with 2 Ca, edges with 3 Ca and 3 P, and corners with 3 Ca and 3 P. Through its 5 O and 2 Br, Ca2 shares edges with 8 Ca and 1 P, and corners with 4 Ca and 3 P. Through its 4 O, P shares edges with 3 Ca, and corners with 5 Ca.", "The formation energy is relative to fcc Ca, black P (measured enthalpies usually start from red P or else from white P, which lies higher), O₂ molecules and solid Br₂.", "The relaxed crystal is itself among the listed phases, one from OQMD.", "No moments survive from a start with parallel spins.", "The band gap is direct, at Γ. The valence bands are as high at K, to within 0.01 eV."]}, "run_times": {"relaxation_and_ground_state": ["The learned potential PET-MAD, first guess at the structure, which DFT may not use (42 atoms): 18 s on 4 vCPUs (AMD EPYC).", "r²SCAN single point, 2 runs (42 atoms): 23 s (96 k-points) and 44 s (36 k-points, spin-polarised) on 4 vCPUs.", "r²SCAN relaxation (42 atoms, 36 k-points, 4 steps): 24 s on 4 vCPUs (AMD EPYC 9R45).", "r²SCAN single point with band energies, 2 runs (42 atoms, 36 k-points): 76 s (bands at 48 k-points) and 87 s (bands at 26 k-points) on 4 vCPUs.", "Together these used 18 vCPU-minutes."]}}